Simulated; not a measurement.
{"formula": "Ba2SeF2", "space_group": "Fddd", "property": "band gap", "method": {"name": "HSE06, without phonons or spin–orbit coupling, but for the values that name the coupling", "program": "dft", "known_error": "In our tests on 150 semiconductors to which it gave 1 to 4 eV, HSE06 missed the measured gap by 0.3 eV on average, and was up to about 1 eV too narrow in ionic ones."}, "notes": ["HSE06's band edges were sought on its k-mesh, at points where the ground state's bands lie at or near their edges, and where its own levels pointed to a narrower gap. So a place that symmetry doesn't fix is usually taken from those bands, and is only rough.", "Coordinates of k are in the reciprocal axes of the conventional cell."], "values": {"band_gap_eV": 3.64, "gap_type": "indirect", "valence_top_at": "near k = (0, 0, 0.81)", "conduction_bottom_at": "Γ", "least_direct_gap_eV": 3.74, "least_direct_gap_at": "Γ", "band_gap_with_spin_orbit_eV": 3.61}, "structure": {"origin_choice": 2, "cell": {"a": 8.483, "b": 11.006, "c": 11.098}, "sites": [["Ba", "16g", 0.125, 0.125, 0.4138], ["Se", "8a", 0.125, 0.125, 0.125], ["F", "16f", 0.125, 0.5006, 0.125]], "relaxed_in": "r²SCAN+rVV10", "starting_structure": "a calculated one from the Alexandria database"}, "ground_state": {"method": "r²SCAN+rVV10", "program": "dft", "energy_above_hull_meV_per_atom": 78, "band_gap_eV": 3.02, "magnetic_order": "none"}, "notes_on_the_results": {"notes": ["The gap with spin–orbit coupling is HSE06's, less the 0.03 eV that the coupling takes from the gap in r²SCAN on this structure."]}, "run_times": {"this_property": ["HSE06 single point with band energies (10 atoms, 3×3×3 k-mesh, bands at 5 k-points): 16 s on 16 vCPUs (AMD EPYC).", "r²SCAN single point, 2 runs (10 atoms): 6 s (32 k-points) and 17 s (192 k-points) on 4 vCPUs (AMD EPYC).", "r²SCAN single point with band energies, 3 runs (10 atoms, 32 k-points): from 6 s (bands at 7 k-points) to 17 s (bands at 46 k-points) on 4 vCPUs (AMD EPYC), summing to 34 s.", "r²SCAN+SOC single point with band energies (10 atoms, 32 k-points, with a search for the band edges over many further k-points): 12 s on 16 vCPUs (AMD EPYC).", "Together these used 11 vCPU-minutes.", "Of these, the runs added for a study of the band edges with spin–orbit coupling (methods run: r²SCAN, r²SCAN+SOC) used 7.0 vCPU-minutes.", "A calculation may also rest on runs that weren't added for it."]}}